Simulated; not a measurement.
{"formula": "Cr2O3", "space_group": "R-3c", "property": "vacancy", "of": {"defect": "Cr vacancy", "charge": 0}, "method": {"name": "r²SCAN+U (U = 1 eV on Cr) supercell, relaxed in a fixed cell", "program": "dft", "known_error": ""}, "notes": ["It is in an antiferromagnetic supercell of 120 atoms that repeats every 10.7 Å.", "With a U, the energy of elemental Cr has a shift that is fitted to measured formation enthalpies.", "In the compound the chemical potential of Cr is at most its element's, and wherever it is lower, the vacancy costs less by as much.", "Only the neutral defect was calculated, though in a crystal with a gap a charged one may cost less.", "The remaining notes are on the crystal's structure and ground state.", "In our tests on oxides, the gap in r²SCAN with a U missed measured ones by 0.5 eV on average, and was about as often too wide as too narrow.", "r²SCAN+U can choose the wrong magnetic order, or give one to a crystal that really has none."], "structure": {"cell": {"a": 4.967, "c": 13.635}, "sites": [["Cr", "12c", 0, 0, 0.1525], ["O", "18e", 0.3057, 0, 0.25]], "relaxed_in": "r²SCAN+U (U = 1 eV on Cr)", "starting_structure": "a measured one from the Crystallography Open Database"}, "values": {"formation_energy_with_its_atom_put_in_its_element_eV": 6.86, "element_as": "Cr's fitted energy", "change_of_net_moment_muB": 0.0}, "ground_state": {"method": "r²SCAN+U", "program": "dft", "energy_above_hull_meV_per_atom": 0, "magnetic_order": "antiferromagnetic"}, "notes_on_the_results": {"notes": ["Relaxing moves the nearest atoms: 6 O by 0.12 Å outwards on average.", "The crystal's gap in r²SCAN+U is 3.03 eV, and the vacancy leaves 3.0 empty states in it, about 0.8 eV above the valence band. Further empty levels lie down to about 0.3 eV under the conduction band.", "If Cr's charge in the crystal is +3, as was assumed, its vacancy leaves three holes. A U can hold them on single atoms, so relaxations were started with them on chosen atoms, and with none chosen. In the lowest, they go partly to 3 Cr at 2.9 Å from the empty site. The moment within those atoms' spheres is 1.8 to 1.9 μB, against 2.4 in the crystal. Every start ended in that state. No start put a lone hole on a single anion. Other placements may be lower.", "A learned potential (PET-OMat) gave DFT its first guess, and found no other low minimum by pushing the atoms around this vacancy. Four further starting structures for DFT had a new bond between two of the vacancy's anions, or one anion moved into the empty site. Those gave no clearly lower form."]}, "run_times": {"this_property": ["The learned potential PET-OMat, relaxations of a supercell with a vacancy (119 atoms, 1 defect position): 43 s on 16 vCPUs (Intel Xeon).", "r²SCAN+U relaxation in a fixed cell, 17 runs (8 k-points, spin-polarised): from 1.8 min (120 atoms, 4 steps) to 19 min (119 atoms, 18 steps) on 16 vCPUs, summing to 2.8 h.", "r²SCAN+U single point (10 atoms, 96 k-points, spin-polarised): 17 s on 4 vCPUs (Intel Xeon).", "r²SCAN+U single point, 2 runs (spin-polarised): 18 s (10 atoms, 216 k-points) and 3.7 min (119 atoms, 18 k-points) on 16 vCPUs (Intel Xeon).", "Together these used 46 vCPU-hours.", "Its runs, timed or not, include those on the perfect crystal, but not any shared ones behind its element's energy."]}}